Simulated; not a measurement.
{"formula": "La2CuAuAl6", "space_group": "P4mm", "property": "Mössbauer parameters", "of": {"nucleus": "197Au"}, "method": {"name": "r²SCAN", "program": "dft", "known_error": "Those of linear gold(I) were 11 to 38% too small, and those of square-planar gold(III) up to 1.9 mm/s off, most of all where the measured one is near zero."}, "notes": ["Spin–orbit coupling is left out, which can move the gradients at and beside Au. In our tests it moved some heavy elements' by next to nothing, and Bi's in Bi₂Se₃ by over half.", "The line was fitted to shifts from −1.47 to +2.45 mm/s, so one outside that range may be further off."], "values": {"sites": {"Au": {"isomer_shift_mm_per_s": null, "quadrupole_splitting_mm_per_s": 0.07}}}, "structure": {"cell": {"a": 4.328, "c": 10.797}, "sites": [["La", "1a", 0, 0, 0], ["La", "1b", 0.5, 0.5, 0.4919], ["Cu", "1a", 0, 0, 0.3568], ["Au", "1b", 0.5, 0.5, 0.8604], ["Al", "1a", 0, 0, 0.5816], ["Al", "1b", 0.5, 0.5, 0.0936], ["Al", "2c", 0.5, 0, 0.2451], ["Al", "2c", 0.5, 0, 0.7344]], "relaxed_in": "r²SCAN", "starting_structure": "a calculated one from the Materials Project"}, "ground_state": {"method": "r²SCAN", "program": "dft", "energy_above_hull_meV_per_atom": 2, "magnetic_order": "none"}, "notes_on_the_results": {"notes": ["The parameters are for atoms at rest. Velocities are for the γ ray of 77.3 keV. The splitting has the sign of eQVzz, for the ground level's tabulated quadrupole moment Q of +547 mb (Stone, IAEA, INDC(NDS)-0833, 2021).", "At Au the isomer shift comes out as +5.09 mm/s.", "At Au, a coarser mesh of k-points changes the quadrupole splitting by 0.02 mm/s.", "So its gradient, in 10²¹ V/m², isn't given as a value: Vzz = +0.69 along c (towards a neighbouring Al) and η = 0.", "By Löwdin's projections in the DFT code, Au's d orbitals hold 9.52 electrons, and dxy + dx²−y² − (dxz + dyz)/2 − dz² is +0.01, with z along the axis of Vzz. These counts move charge from anions to cations, so they compare only between sites with like neighbours, and to about 0.03 electron. A positive imbalance makes Vzz more positive, but uneven p orbitals, which aren't counted, often outweigh it.", "The isomer shift is against a source in Pt, from the density at the nucleus by a straight line that is fitted to the measured shifts of 12 sites. It misses those by nearly a fifth of their range, so the shift isn't given as a value."]}, "run_times": {"this_property": ["r²SCAN single point with electric field gradients (10 atoms, 1,960 k-points): 2.7 min on 4 vCPUs (Intel Xeon).", "r²SCAN single point with electric field gradients on a coarser k-mesh as a check (10 atoms, 968 k-points): 1.9 min on 4 vCPUs (Intel Xeon).", "r²SCAN single point (10 atoms, 432 k-points): 32 s on 4 vCPUs (AMD EPYC).", "Together these used 20 vCPU-minutes."]}}